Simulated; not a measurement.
{"formula": "SrFe2As2", "space_group": "I4/mmm", "property": "relaxed structure and ground state", "method": {"name": "r²SCAN+D3", "program": "dft", "in_general": "The crystal is relaxed with density functional theory in a plane-wave PAW code, using r²SCAN+D3, with spin. That is r²SCAN, a meta-GGA functional, with the D3(BJ) correction for dispersion forces. DFT starts from a learned potential's guess (PET-MAD or PET-OMat) where that lies near the starting structure, and from the starting structure too where the guess goes far. A few collinear magnetic orders are tried wherever a moment survives, and the relaxation keeps the starting symmetry unless such an order lowers it. All this is at 0 K, for perfectly ordered crystals, without zero-point energy, spin–orbit coupling or a Hubbard U. D3 adds an attraction between pairs of atoms, whose strength goes by their elements and their numbers of neighbours. It is used with Becke–Johnson damping and without its three-body term. D4 has one, but its pair terms differ too, since they depend on charges and have other fitted numbers. In the binding between layers, chains or molecules, that difference outweighed the triples in about half of 38 crystals that we compared. For some elements the pairs' strength can change abruptly with the number of neighbours, which put steps of up to 75 meV per atom in the energies of their measured crystals as we scaled the cells. Such steps turned up with Cr, Mn, Fe, Co, Ni, Ge, Mo, Tc, Ru, Pd, In, Sn, W, Re, Tl and Pb, though seldom with some of them.", "caveats": ["In our tests, without D3, r²SCAN made most magnetic metals' net moments too large, a few by over half. A weak moment can be several times too large, and even a large one may not be real.", "r²SCAN puts the magnetic metals Cr, Fe and Co too low in energy beside many of their compounds, so one that has been made can seem unstable, most of all where that element is among its competing phases. In our tests, the formation energies of CoSb, Co₂P, Zr₂Co, HfCo₂, FeGe, FeSi and Cr₃Si lay about 0.1 to 0.2 eV per atom above measured ones, but those of Pt's alloys with Cr or Fe (CrPt₃, FePt, FePt₃ and Fe₃Pt) lay about as far below."]}, "notes": ["r²SCAN puts the magnetic metals Cr, Fe and Co too low in energy beside many of their compounds, so one that has been made can seem unstable, most of all where that element is among its competing phases. In our tests, the formation energies of CoSb, Co₂P, Zr₂Co, HfCo₂, FeGe, FeSi and Cr₃Si lay about 0.1 to 0.2 eV per atom above measured ones, but those of Pt's alloys with Cr or Fe (CrPt₃, FePt, FePt₃ and Fe₃Pt) lay about as far below.", "In our tests, without D3, r²SCAN made most magnetic metals' net moments too large, a few by over half. A weak moment can be several times too large, and even a large one may not be real.", "The dispersion term of r²SCAN+D3 can change abruptly with an atom's number of neighbours. As we scaled measured crystals' cells, this put steps of up to 43 meV per atom in the energies of some with Fe. We didn't check this crystal or its elements' references for such a step. One could make its cell and energy wrong."], "structure": {"cell": {"a": 3.948, "c": 12.531}, "sites": [["Sr", "2a", 0, 0, 0], ["Fe", "4d", 0, 0.5, 0.25], ["As", "4e", 0, 0, 0.362]], "relaxed_in": "r²SCAN+D3", "starting_structure": "a measured one from the Crystallography Open Database", "before_relaxation": {"space_group": "I4/mmm", "cell": {"a": 3.924, "c": 12.364}, "sites": [["Sr", "2a", 0, 0, 0], ["Fe", "4d", 0, 0.5, 0.25], ["As", "4e", 0, 0, 0.36]]}}, "values": {"volume_Å3_per_atom": 19.53, "density_g_per_cm3": 5.94, "formation_energy_eV_per_atom": -0.658, "band_gap_eV": 0.0, "magnetic_order": "antiferromagnetic", "net_spin_moment_μB_per_formula_unit": 0.0, "largest_atomic_spin_moment_μB": 2.82}, "measured": ["Measured at 297 K: a = 3.924 Å and c = 12.364 Å (Journal of Physics: Condensed Matter 20, 452201_1, 2008; COD 9016374). The relaxed volume is 2.6% larger. In the measured cell, the relaxed fractional coordinates put every atom within 0.03 Å of its measured place."], "notes_on_the_results": {"notes": ["Relaxed SrFe₂As₂: space group I4/mmm, 5 atoms in the primitive cell, 19.53 Å³ per atom, 5.94 g/cm³", "Neighbours: Sr has 8 As at 3.28 Å [SrAs₈ cube]. Fe has 4 As at 2.42 Å and 4 Fe at 2.79 Å [FeAs₄ tetrahedron]. As has 4 Fe at 2.42 Å and 4 Sr at 3.28 Å. The shortest Sr–Fe distance is 3.70 Å and Sr–Sr 3.95 Å.", "Formation energy: −0.658 eV per atom, from fcc Sr (space group Fm-3m, ferromagnetic in r²SCAN+D3, unlike the real metal; the moments lower it by about 8 meV per atom), ferromagnetic bcc Fe (space group Im-3m) and grey As (space group R-3m).", "Magnetism: antiferromagnetic, with no net moment. Spins are opposed in half of the Fe–Fe pairs at 2.79 Å and in all at 3.95 Å. The moments within atomic spheres, whose radii are about 0.4 of each atom's shortest bond and so grow with it, are Fe ±2.82 μB.", "This is the lowest state found from 11 collinear starts. On the structure relaxed from parallel spins, rougher runs with fewer k-points give the states these energies in meV per Fe, by the share of Fe–Fe pairs that are opposed: this order (half at 2.74 Å, all at 3.87 Å and all at 6.37 Å), −166; half at 2.74 Å, all at 3.87 Å and half at 6.37 Å, −160; half at 2.74 Å, all at 3.87 Å and none at 6.37 Å, −154; half at 2.74 Å, half at 3.87 Å and half at 6.37 Å, −78; parallel, 0; all at 2.74 Å, none at 3.87 Å and none at 6.37 Å, +68. With each relaxed and with the full k-points, this state lies 216 meV per Fe below parallel spins. The list leaves out further states, from −71 up.", "This order strains the crystal by up to 2.0%, which is averaged out in the structure above.", "Band gap (r²SCAN+D3): none, as the valence and conduction bands overlap, by at least 0.42 eV. The density of states at the Fermi level, averaged over about 0.1 eV, is 0.09 per eV per atom."]}, "run_times": {"this_calculation": ["r²SCAN+D3 single point, 13 runs: from 3 s (5 atoms, 400 k-points, light settings) to 13 s (10 atoms, 200 k-points, spin-polarised, light settings) on 4 vCPUs (AMD EPYC), summing to 1.7 min.", "r²SCAN+D3 single point, 6 runs (spin-polarised): from 7 s (10 atoms, 288 k-points, light settings) to 22 s (10 atoms, 512 k-points) on 16 vCPUs, summing to 97 s.", "r²SCAN+D3 relaxation, 4 runs (5 atoms): from 6 s (512 k-points, 4 steps) to 19 s (400 k-points, spin-polarised, 9 steps) on 4 vCPUs (AMD EPYC), summing to 46 s.", "r²SCAN+D3 relaxation, 2 runs (spin-polarised): 21 s (10 atoms, 200 k-points, 6 steps) and 32 s (20 atoms, 100 k-points, 5 steps) on 16 vCPUs.", "r²SCAN+D3 single point with band energies, 3 runs (10 atoms, 512 k-points, spin-polarised): from 18 s (bands at 12 k-points) to 29 s (bands at 623 k-points) on 16 vCPUs (AMD EPYC), summing to 70 s.", "s-dftd3, D3 dispersion energies at several volumes (5 atoms): 1 s on 4 vCPUs (AMD EPYC).", "Together these used 69 vCPU-minutes."]}}